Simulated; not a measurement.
{"material": "amorphous Si₉₁Ca₉ oxynitride with 52% N", "family": "silicate glasses and oxynitrides", "design": {"base": "Si", "second": "Ca", "second_percent": 9, "third": null, "third_percent": 0, "fourth": null, "fourth_percent": 0, "nitrogen": 52}, "nominal_atomic_percent": {"Ca": 3.58, "N": 31.33, "O": 28.92, "Si": 36.17}, "method": "One cell of this glass, which learned potentials quenched from the melt and DFT then relaxed. One cell's values scatter about the glass's. Springs kept the hot anions from pairing. So fast a quench leaves more disorder than a real glass has, and the composition may really crystallise or unmix. VASP then calculated the cells in r²SCAN+rVV10 at one k-point, without spin. A cell counts as relaxed if no force is over 0.15 eV/Å. A learned potential proposes how the ions follow a strain or a field, and directions in which it slides are pinned. That can leave one cell's modulus a fifth too high. The moduli are Voigt's averages, an upper bound. Neighbours are counted within 1.32 times the cation's usual distance to its three nearest anions, and their means are over the cations. The mean bond length averages each kind of bond's median. The formation energy is from the elements' crystals and molecules, whose runs had their own cutoff and k-meshes, with no correction. The electrons' responses are plain r²SCAN's. The spectrum is of independent electrons on a finer mesh, with the empty bands raised by HSE06's shift. Tauc's line is fitted where α is 30,000 to 200,000 per cm, and no gap is given where it ends well below the cells' lowest transitions. The index is at 633 nm, from ε∞ in a finite field, with that spectrum's dispersion.", "check_against_measurements": {"summary": "Against measurements on dense films and bulk glasses of oxides and oxynitrides, this method's mean error, and its root-mean-square error in a change, were: density 1% low and 5% (45 cases); Young's modulus 18% low and 21% (29 cases); index 1% high and 3% (34 cases); dielectric constant κ 3% low and 37% (76 cases); Tauc gap 13% low and 23% (31 cases, and 1 with no value). Over amorphous materials of all sorts, they were 1% high and 2% for 50 bond lengths, and 1% high and 13% for 53 coordination numbers. No formation energy or thermal conductivity was compared.", "properties": {"density": {"bar": "met", "least_change_taken_as_resolved": "12%"}, "Young's modulus": {"bar": "missed, with an error in a change of 21% (23% among films), against a bar of 11% and 64% for predicting no change", "least_change_taken_as_resolved": "26%"}, "refractive index": {"bar": "missed, with an error in a change of 4.1% among films, against a bar of 3.5% and 19% for predicting no change", "least_change_taken_as_resolved": "7%"}, "dielectric constant κ": {"bar": "missed, with an error in a change of 37% (45% among films), against a bar of 15% and 90% for predicting no change", "least_change_taken_as_resolved": "57%"}, "Tauc gap": {"bar": "missed, with an error in a change of 23%, against a bar of 9% and 39% for predicting no change", "least_change_taken_as_resolved": "26%"}, "mean bond length": {"bar": "missed, with an error in a change of 2.7% among films, against a bar of 2% and 22% for predicting no change", "least_change_taken_as_resolved": "4%"}, "mean coordination number": {"bar": "missed, with an error in a change of 13% (15% among films), against a bar of 10% and 69% for predicting no change", "least_change_taken_as_resolved": "17%"}}}, "atoms_in_the_cell": {"Ca": 4, "N": 32, "O": 30, "Si": 37}, "density_g_per_cm3": 2.756, "youngs_modulus_gpa": 140.43, "mean_coordination": 4.244, "mean_bond_length_angstrom": 1.821, "formation_energy_ev_per_atom": -1.904, "static_dielectric_constant": 8.384, "refractive_index": 1.797, "tauc_gap_ev": 4.829, "bulk_modulus_gpa": 93.848, "shear_modulus_gpa": 56.145, "electronic_dielectric_constant": 3.153, "hse06_gap_between_levels_at_gamma_ev": 4.039, "failures": [], "structure_from_the_learned_potential": {"cubic_cell_side_angstrom": 10.879, "positions_angstrom": {"Ca": [[8.321, 2.376, 2.409], [9.331, 0.997, 5.871], [5.31, 4.159, 2.55], [9.685, 5.024, 7.781]], "N": [[8.743, 0.323, 9.247], [5.536, 2.875, 7.606], [5.306, 9.729, 6.179], [10.394, 2.245, 10.278], [8.711, 2.802, 7.835], [6.517, 4.663, 9.276], [6.736, 1.184, 6.313], [6.352, 10.091, 8.673], [1.54, 1.976, 5.275], [3.715, 0.953, 6.377], [3.39, 2.14, 2.774], [1.757, 4.181, 4.111], [7.045, 3.908, 5.667], [8.366, 10.666, 3.473], [9.319, 8.111, 4.197], [9.737, 3.091, 4.817], [2.229, 8.237, 0.679], [7.058, 10.172, 0.642], [0.076, 10.071, 10.404], [8.125, 4.644, 3.12], [2.212, 3.454, 0.399], [3.606, 4.392, 9.058], [10.502, 9.96, 7.453], [0.818, 4.611, 6.47], [8.079, 9.585, 6.222], [4.931, 5.403, 6.941], [4.783, 8.591, 10.498], [1.117, 1.047, 1.408], [3.013, 6.792, 2.663], [7.194, 1.928, 10.137], [4.431, 3.161, 5.08], [2.942, 6.488, 5.521]], "O": [[6.217, 5.969, 1.668], [6.652, 8.699, 4.078], [0.104, 6.976, 2.05], [3.801, 5.954, 0.338], [4.966, 3.514, 0.352], [9.355, 8.957, 1.65], [4.123, 8.38, 4.409], [0.432, 6.513, 4.592], [4.613, 0.149, 1.214], [1.606, 8.747, 8.828], [0.906, 8.907, 3.073], [4.454, 7.776, 7.906], [2.326, 6.137, 7.901], [8.924, 8.625, 8.794], [3.803, 10.158, 8.417], [9.927, 7.412, 6.744], [1.513, 0.584, 7.844], [2.343, 2.937, 7.66], [0.76, 4.417, 9.124], [0.023, 7.286, 10.372], [8.744, 6.351, 0.887], [2.355, 9.482, 6.424], [5.105, 5.701, 4.282], [4.93, 10.842, 3.772], [6.112, 2.008, 2.566], [7.616, 3.927, 0.78], [8.964, 5.605, 5.551], [9.312, 0.643, 1.175], [4.89, 8.453, 1.933], [10.736, 4.763, 0.568]], "Si": [[1.32, 9.845, 7.644], [10.271, 8.357, 2.821], [4.881, 9.03, 8.901], [6.529, 3.53, 10.481], [5.405, 9.593, 0.874], [1.742, 7.746, 2.23], [3.85, 6.831, 4.121], [3.655, 4.411, 10.7], [8.402, 10.297, 1.799], [3.686, 6.569, 7.107], [8.089, 9.329, 4.453], [3.795, 10.213, 6.792], [8.827, 2.032, 9.364], [1.594, 5.526, 5.224], [5.05, 1.964, 6.253], [2.213, 1.62, 6.813], [4.842, 1.059, 2.568], [9.834, 9.976, 9.128], [5.281, 9.44, 4.494], [1.077, 8.604, 10.357], [7.17, 0.16, 9.952], [6.658, 10.428, 6.961], [2.069, 4.494, 8.077], [7.177, 2.802, 7.068], [7.663, 5.375, 1.674], [2.85, 2.845, 4.317], [5.166, 4.396, 8.334], [9.88, 6.873, 5.203], [9.263, 8.809, 7.2], [0.595, 3.619, 10.541], [0.491, 3.387, 5.182], [10.763, 0.755, 0.361], [5.401, 4.606, 5.525], [8.461, 4.28, 4.681], [10.312, 6.31, 0.647], [2.256, 2.159, 1.498], [3.914, 7.524, 0.853]]}}, "structure_relaxed_by_dft": {"cubic_cell_side_angstrom": 10.863, "positions_angstrom": {"Ca": [[8.309, 2.377, 2.41], [9.329, 0.978, 5.819], [5.282, 4.152, 2.548], [9.673, 5.012, 7.762]], "N": [[8.727, 0.328, 9.219], [5.528, 2.873, 7.589], [5.305, 9.711, 6.167], [10.379, 2.243, 10.266], [8.702, 2.805, 7.823], [6.489, 4.655, 9.276], [6.731, 1.179, 6.305], [6.34, 10.072, 8.664], [1.54, 1.971, 5.265], [3.712, 0.942, 6.363], [3.39, 2.132, 2.768], [1.754, 4.174, 4.086], [7.04, 3.907, 5.659], [8.359, 10.654, 3.474], [9.304, 8.095, 4.189], [9.717, 3.08, 4.808], [2.232, 8.236, 0.687], [7.049, 10.157, 0.645], [0.084, 10.07, 10.392], [8.102, 4.643, 3.118], [2.2, 3.447, 0.395], [3.587, 4.386, 9.04], [10.491, 9.94, 7.434], [0.822, 4.598, 6.454], [8.071, 9.566, 6.22], [4.927, 5.395, 6.933], [4.781, 8.568, 10.487], [1.098, 1.046, 1.442], [3.021, 6.778, 2.647], [7.181, 1.929, 10.121], [4.427, 3.158, 5.071], [2.948, 6.463, 5.509]], "O": [[6.179, 5.956, 1.664], [6.641, 8.68, 4.07], [0.112, 6.967, 2.055], [3.788, 5.939, 0.343], [4.947, 3.498, 0.356], [9.37, 8.97, 1.643], [4.107, 8.367, 4.407], [0.443, 6.513, 4.585], [4.604, 0.157, 1.196], [1.604, 8.724, 8.815], [0.918, 8.906, 3.081], [4.447, 7.768, 7.883], [2.321, 6.131, 7.89], [8.916, 8.615, 8.797], [3.794, 10.139, 8.411], [9.916, 7.389, 6.744], [1.519, 0.578, 7.844], [2.356, 2.935, 7.633], [0.746, 4.407, 9.101], [0.025, 7.282, 10.37], [8.725, 6.363, 0.917], [2.35, 9.459, 6.407], [5.111, 5.694, 4.272], [4.927, 10.824, 3.755], [6.105, 2.015, 2.557], [7.604, 3.933, 0.78], [8.968, 5.59, 5.541], [9.285, 0.658, 1.163], [4.887, 8.455, 1.944], [10.708, 4.76, 0.563]], "Si": [[1.321, 9.823, 7.635], [10.264, 8.358, 2.823], [4.878, 9.01, 8.893], [6.511, 3.518, 10.475], [5.4, 9.58, 0.87], [1.749, 7.742, 2.235], [3.85, 6.816, 4.11], [3.638, 4.403, 10.682], [8.389, 10.291, 1.797], [3.68, 6.557, 7.094], [8.076, 9.312, 4.449], [3.792, 10.185, 6.781], [8.814, 2.035, 9.348], [1.598, 5.515, 5.206], [5.041, 1.953, 6.242], [2.212, 1.609, 6.802], [4.833, 1.059, 2.556], [9.828, 9.974, 9.116], [5.268, 9.423, 4.482], [1.082, 8.6, 10.349], [7.158, 0.162, 9.934], [6.65, 10.41, 6.955], [2.049, 4.487, 8.049], [7.171, 2.796, 7.054], [7.637, 5.375, 1.679], [2.847, 2.837, 4.312], [5.149, 4.39, 8.324], [9.874, 6.864, 5.195], [9.253, 8.786, 7.199], [0.586, 3.613, 10.523], [0.49, 3.376, 5.162], [10.744, 0.764, 0.369], [5.4, 4.598, 5.52], [8.445, 4.275, 4.675], [10.29, 6.309, 0.655], [2.241, 2.156, 1.504], [3.912, 7.509, 0.87]]}}, "run_times": ["melt and quench on the learned potential PET-MAD-S 1.6 (with VASP's single points, to correct its pressure), 6 runs (101 to 103 atoms): 6,898 to 9,843 s each on 4 vCPUs (AMD EPYC).", "r²SCAN+rVV10 relaxation in VASP, 6 runs (101 to 103 atoms): 252 to 357 s each on 16 vCPUs (AMD EPYC, Intel Xeon).", "r²SCAN response to a field in VASP, 4 runs (101 to 103 atoms): 650 to 1,799 s each on 16 vCPUs (AMD EPYC, Intel Xeon).", "r²SCAN+rVV10 force constants in VASP, 4 runs (101 to 103 atoms): 482 to 606 s each on 16 vCPUs (AMD EPYC, Intel Xeon).", "r²SCAN+rVV10 elastic constants in VASP, 6 runs (101 to 103 atoms): 549 to 1,010 s each on 16 vCPUs (AMD EPYC, Intel Xeon).", "HSE06 levels in VASP, 4 runs (101 to 103 atoms): 96 to 153 s each on 16 vCPUs (AMD EPYC, Intel Xeon).", "r²SCAN optical spectrum in VASP, 4 runs (101 to 103 atoms): 388 to 566 s each on 16 vCPUs (AMD EPYC, Intel Xeon)."]}